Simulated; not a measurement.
{"formula": "Fe5W(PO4)6", "space_group": "P1", "property": "magnetic ground state among collinear orders", "method": {"name": "r²SCAN+U (U = 2.5 eV on Fe and 3 eV on W)", "program": "dft", "known_error": "On oxides and halides with a U in our tests, it told rightly whether a magnet has a net moment or is an antiferromagnet in 158 of 184, missed measured ordered moments by 0.3 μB on average, and gave an order to 10 of 11 that really have none. Its competing phases and elements may have used any of our builds. Put on one zero, their energies agreed within 0.13 meV per atom in nine of ten, but about one magnetic run in fifty ended in another state."}, "notes": ["The moments are spins alone, and a site's is that within a sphere whose radius is about 0.4 of its atom's shortest bond. That holds only a third to three quarters of a 4d or 5d ion's spin.", "A label such as Fe2 counts that element's sites, in the structure's order.", "The values with spin–orbit coupling rest on a further run, with no atom moved and the spins started along c. All the others leave it out.", "The gap in r²SCAN+U may be too narrow, but a U on Mo or W can also open a gap in a crystal that is really a metal.", "The magnetic orders were compared without spin–orbit coupling, which is strong on W, and can change which is lowest.", "With a U, an order of the d orbitals can distort a crystal far more than it really does."], "caution": "Some of these results are doubtful; see the notes after them.", "structure": {"cell": {"a": 8.447, "b": 8.522, "c": 8.527, "alpha": 60.73, "beta": 61.03, "gamma": 61.02}, "sites": [["Fe", "1a", 0, 0, 0], ["Fe", "1a", 0.1407, 0.1432, 0.1412], ["Fe", "1a", 0.5007, 0.5021, 0.501], ["Fe", "1a", 0.6428, 0.6457, 0.6446], ["Fe", "1a", 0.7858, 0.7906, 0.7906], ["W", "1a", 0.287, 0.2899, 0.2895], ["P", "1a", 0.0969, 0.6934, 0.3984], ["P", "1a", 0.1886, 0.6076, 0.8917], ["P", "1a", 0.3967, 0.0997, 0.694], ["P", "1a", 0.603, 0.8934, 0.1889], ["P", "1a", 0.6936, 0.3989, 0.1004], ["P", "1a", 0.8895, 0.1906, 0.607], ["O", "1a", 0.0289, 0.6369, 0.8363], ["O", "1a", 0.0547, 0.2129, 0.4067], ["O", "1a", 0.0874, 0.8828, 0.2342], ["O", "1a", 0.1443, 0.531, 0.3277], ["O", "1a", 0.1473, 0.7587, 0.963], ["O", "1a", 0.2087, 0.4082, 0.0579], ["O", "1a", 0.2346, 0.0859, 0.8849], ["O", "1a", 0.2534, 0.6452, 0.4675], ["O", "1a", 0.3255, 0.1446, 0.5321], ["O", "1a", 0.3854, 0.5884, 0.7362], ["O", "1a", 0.4011, 0.0586, 0.21], ["O", "1a", 0.4628, 0.2578, 0.6451], ["O", "1a", 0.532, 0.3254, 0.1462], ["O", "1a", 0.5535, 0.906, 0.7007], ["O", "1a", 0.5853, 0.7359, 0.3831], ["O", "1a", 0.6322, 0.8402, 0.0296], ["O", "1a", 0.6444, 0.4648, 0.2575], ["O", "1a", 0.6973, 0.5562, 0.9075], ["O", "1a", 0.7337, 0.386, 0.5855], ["O", "1a", 0.7545, 0.9668, 0.1479], ["O", "1a", 0.836, 0.0304, 0.6369], ["O", "1a", 0.8863, 0.237, 0.0887], ["O", "1a", 0.9012, 0.699, 0.5535], ["O", "1a", 0.9613, 0.1505, 0.7583]], "relaxed_in": "r²SCAN+U (U = 2.5 eV on Fe and 3 eV on W)", "starting_structure": "a calculated one from the Materials Project"}, "values": {"magnetic_order": "ferrimagnetic", "kind_of_order_is_decided_in_this_method": false, "net_moment_μB_per_formula_unit": 12.0, "magnetisation_T": 0.32, "site_moments_μB": {"Fe2": 3.5, "Fe1": -4.0, "Fe5": 4.03, "Fe4": 3.55, "Fe3": 4.01, "W": -0.44, "O21": 0.08, "O1": 0.08, "O16": 0.08, "O18": 0.07, "O14": 0.08, "O23": 0.07, "O5": -0.08, "O20": -0.08, "O24": -0.08, "O17": 0.07, "O12": 0.07, "O8": 0.07, "O19": 0.07, "O10": 0.07, "O15": 0.07}, "with_spin_orbit": {"sizes_of_spin_moments_μB": {"Fe": {"from": 3.5, "to": 4.03}, "W": 0.42}, "net_spin_moment_μB_per_formula_unit": 12.04}, "without_it_on_the_same_k_points": {"sizes_of_spin_moments_μB": {"Fe": {"from": 3.5, "to": 4.03}, "W": 0.44}, "net_spin_moment_μB_per_formula_unit": 12.0}, "list_of_orders": [{"order": "spins opposed in none of the Fe1–Fe2 pairs at 2.92 Å, none of the Fe1–Fe5 pairs at 4.36 Å, 2/3 of the Fe2–Fe5 pairs at 4.99 Å and none of the Fe1–Fe5 pairs at 5.53 Å", "energy_meV_per_magnetic_atom": -7.4}, {"order": "spins opposed in none of the Fe1–Fe2 pairs at 2.92 Å, none of the Fe1–Fe5 pairs at 4.36 Å, 2/3 of the Fe2–Fe5 pairs at 4.99 Å and all of the Fe1–Fe5 pairs at 5.53 Å", "energy_meV_per_magnetic_atom": -7.4}, {"order": "the ground state's order (spins opposed in all of the Fe1–Fe2 pairs at 2.92 Å, all of the Fe1–Fe5 pairs at 4.36 Å, none of the Fe2–Fe5 pairs at 4.99 Å and all of the Fe1–Fe5 pairs at 5.53 Å)", "energy_meV_per_magnetic_atom": -7.0}, {"order": "parallel spins on Fe2, Fe1, Fe5, Fe4 and Fe3 with W opposed", "energy_meV_per_magnetic_atom": 0}]}, "ground_state": {"method": "r²SCAN+U", "program": "dft", "energy_above_hull_meV_per_atom": 25}, "notes_on_the_results": {"notes": ["By their coarse meshes of k-points, the list's energies can be several meV off.", "The crystal's structure is within 0.1 Å of space group R3.", "The crystal's relaxation began in space group R3 with 36 atoms in the primitive cell, and didn't keep that symmetry.", "The magnetic order is undecided, since the lowest states are too close to rank with confidence. One of them has opposed spins and no net moment, and the values are for another. Spins are opposed in all of the Fe1–Fe2 pairs at 2.93 Å and in none of the Fe3–Fe4 pairs at 2.96 Å.", "No state is clearly lower than this one, of those found from 43 collinear starts. The list's distances and energies, per Fe, are from rougher runs with fewer k-points, on the structure relaxed from parallel spins. With the two compared states relaxed and with the full k-points, this state lies 7.2 meV per Fe below the state whose large Fe spins are parallel. The list leaves out further states, from −6.7 up.", "The electrons with a U may settle in several states, and this is the lowest that a search found in this cell. The orbitals with a U have less symmetry than the starting structure, and the atoms were free to follow. A run that starts from free atoms' orbitals, with high parallel spins, ends instead in another insulating state. That lies 2 meV per atom above the lowest state that a search of the orbitals finds, with both on a starting guess that a learned potential had relaxed and DFT hadn't."]}}